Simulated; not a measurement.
{"formula": "W2SeS3", "space_group": "Pm", "property": "point defect", "of": {"defect": "W vacancy", "site": ["W", "1b", 0.4943, 0.5, 0.9994]}, "method": {"name": "HSE06 supercell at one k-point, with the atoms held where r²SCAN+rVV10 left them after a search in PBEsol, and corrected for its size, with a higher spin's energy counted from its closed shell's by a second code", "program": "VASP 6.6.1, with our DFT code for the band gap and the permittivities, our DFT code for the step to the valence-band top, our DFT code for the energy of a higher spin against its closed shell, and pydefect 0.10.1 for the correction", "known_error": "This sort of defect wasn't checked systematically, but donors' levels deeper than 0.1 eV were 0.3 eV from measured ones on average, and anion vacancies' 0.5 eV. Any check of this hybrid's levels against measurement, here or in the notes, used r²SCAN's step from the supercell's highest filled level to the valence-band top. None was repeated with the hybrid's own step, which is used here. That step is calculated in our DFT code, and is taken to be the same in VASP. None of those checks against measurement had a state whose energy was counted from its closed shell's by a second code, as one is here."}, "notes": ["Charges from +2 to −4 were calculated, in a supercell of 48 atoms whose images lie 9.7 Å apart. There, at one mean-value k-point, away from Γ, VASP relaxed 60 defect structures with PBEsol, and then, with r²SCAN+rVV10, the best at each charge that the defect held. A relaxation stops, often at its first step in the second functional, once it is predicted to gain under 4 meV more in the first or 8 meV in the second, and that gain is counted. One that runs out of steps may have up to 50 meV left. The size correction (after Kumagai and Oba) uses a static permittivity of 5.7 to 13.7 by axis. Of two sites it is on the one that is lowest at a charge of −4, by 0.00 eV in PBEsol. Its other charges were started only there, and on another site its levels may differ.", "The remaining notes are on the crystal's structure and ground state.", "The gap in r²SCAN+rVV10 is typically 20 to 30% too narrow, by our tests.", "With spin–orbit coupling a gap in r²SCAN+rVV10 is usually too narrow, so it needn't be nearer the real one than the gap without."], "caution": "Some of these results are doubtful; see the notes after them.", "structure": {"cell": {"a": 5.544, "b": 3.204, "c": 7.343, "beta": 120.31}, "sites": [["W", "1a", 0, 0, 0], ["W", "1b", 0.4943, 0.5, 0.9994], ["Se", "1a", 0.8442, 0, 0.2696], ["S", "1a", 0.5032, 0, 0.758], ["S", "1b", -0.0016, 0.5, 0.7539], ["S", "1b", 0.3274, 0.5, 0.2443]], "relaxed_in": "r²SCAN+rVV10", "starting_structure": "a calculated one from the Open Quantum Materials Database"}, "values": {"host_band_gap_eV": 1.54, "stable_charges": [0, -1, -2, -3], "further_charges_may_be_stable": true, "transition_levels": [{"charges": "0/-1", "above_valence_band_eV": 0.37, "below_conduction_band_eV": 1.17}, {"charges": "-1/-2", "above_valence_band_eV": 0.79, "below_conduction_band_eV": 0.74}, {"charges": "-2/-3", "above_valence_band_eV": 1.28, "below_conduction_band_eV": 0.26}]}, "ground_state": {"method": "r²SCAN+rVV10", "program": "our DFT code", "energy_above_hull_meV_per_atom": 3, "magnetic_order": "none"}, "notes_on_the_results": {"notes": ["VASP then ran HSE06 on six of the defect's structures and on the perfect cell, with the atoms held. Those are the states that were stable in r²SCAN or might become so, and the hybrid hasn't tested any other charge. The valence-band top is the perfect cell's highest level, moved by HSE06's own step from its k-point to the true top, and the gap of 1.5 eV is HSE06's by our DFT code. These values leave out spin–orbit coupling, which narrows the ground state's gap by 0.13 eV. The step from the perfect cell's highest filled level to the valence-band top is 0.48 eV, by two HSE06 runs in our DFT code on r²SCAN+rVV10's structures: the perfect supercell at its one k-point, and the crystal's own cell on a k-mesh. Having only one k-point shifts that level, usually downwards through the exact exchange, and counting the step from it cancels that error.", "A hybrid can put a charge's structures and spins in another order than r²SCAN+rVV10 does, and tends to favour bonds between anions. So any other one that r²SCAN+rVV10 had relaxed was to be repeated too, if by r²SCAN+rVV10's differences of energy it would come within 0.2 eV of being stable in HSE06, within 0.5 eV at a charge that HSE06 hadn't yet run, or within 0.8 eV where it has more such bonds than r²SCAN+rVV10's choice. That added six runs, at a charge of 0, −1, −2 and −3, but none of them changes the stable states.", "As the Fermi level rises through the gap, the defect's charge goes from 0 to −1, then −2, then −3. (0/−1) lies 0.37 eV above the valence-band top and 1.17 eV below the conduction-band bottom. (−1/−2) lies 0.79 eV above the valence-band top and 0.74 eV below the conduction-band bottom. (−2/−3) lies 1.28 eV above the valence-band top and 0.26 eV below the conduction-band bottom. No positive state was found to be stable in the gap (though the crossing (+1/0) lies only 0.20 eV inside the valence band).", "Counting from the valence-band top, the study from r²SCAN+rVV10's energies, in the same gap, has (0/−1) at 0.41 eV; (−1/−2) at 0.82 eV; (−2/−3) at 1.31 eV.", "At a charge of −3, with one unpaired electron and 64% of the atoms' spin on three W and one Se, its 4 nearest S (at first 2.41 Å away) move about 0.05 Å outwards, and its 2 nearest Se (at first 2.53 Å away) move about 0.05 Å inwards. At a charge of −2, with two unpaired electrons and 71% of the atoms' spin on six W and one Se, its 4 nearest S (at first 2.41 Å away) move about 0.05 Å outwards, and its 2 nearest Se (at first 2.53 Å away) move about 0.05 Å inwards. At a charge of −1, with one unpaired electron and 58% of the atoms' spin on three W, its 4 nearest S (at first 2.41 Å away) move about 0.1 Å outwards, and its 2 nearest Se (at first 2.53 Å away) move about 0.15 Å inwards. At a charge of 0, its 4 nearest S (at first 2.41 Å away) move by up to 0.2 Å outwards and 0.1 Å inwards, and its 2 nearest Se (at first 2.53 Å away) move about 0.2 Å inwards.", "Where a closed shell's last filled and first empty orbitals lay close in energy and were at least partly localised, our DFT code relaxed it in r²SCAN+rVV10 both without spin and as a triplet. For the charge of 0, where they lay 0.46 eV apart, the triplet lies 0.17 eV higher than the closed shell. For the charge of −2, where they lay 0.36 eV apart, the triplet was then relaxed in VASP too, and there it lies 0.02 eV higher than the closed shell. So the spin at −2 is unsure in r²SCAN+rVV10. Our DFT code then ran HSE06 on both spins, each held at its own structure in r²SCAN+rVV10. The higher spin's energy is VASP's for the closed shell plus our DFT code's difference, and its atoms' spins are our DFT code's, by Hirshfeld's partition. In HSE06 the triplet at 0 is 0.15 eV higher than the closed shell. In HSE06 the triplet at −2 is 0.01 eV lower than the closed shell, and takes its place. That is too near for HSE06 to settle the spin. No state with opposed spins and no net moment was sought.", "At a charge of −2 or above, the vacancy's holes can bond the anions around it in many ways. So further starting structures brought those anions together, or moved one towards the empty site. The most promising new structures, if any, were also relaxed in r²SCAN+rVV10, and count where it finds them clearly lower. A still lower one isn't ruled out. That near the conduction-band bottom, and at so high a charge, (−2/−3) may not lie in the gap at all, given the error of the correction for the cell's size.", "Each charge's spin was chosen at a k-point that splits degenerate levels, and in PBEsol unless another came close there or a triplet was run as above, so a higher one may be the true one.", "The closed shell at a charge of −4 didn't come out stable, but may be, since in r²SCAN the size correction and the valence-band top's move to HSE06's come to over two thirds of its level's height.", "The remaining notes are on the crystal's structure and ground state.", "The crystal's relaxation moved far from the starting structure."]}, "run_times": {"this_property": ["Our DFT code, r²SCAN single point, 2 runs (6 atoms): 7 s (72 k-points) and 13 s (320 k-points) on 4 vCPUs (AMD EPYC).", "Our DFT code, r²SCAN single point with band energies, 3 runs (6 atoms): from 6 s (180 k-points, bands at 4 k-points) to 18 s (72 k-points, bands at 165 k-points) on 4 vCPUs (AMD EPYC), summing to 33 s.", "Our DFT code, HSE06 single point with band energies (6 atoms, 144 k-points, bands at 3 k-points): 67 s on 16 vCPUs (AMD EPYC).", "Our DFT code, r²SCAN DFPT Γ-point phonons, permittivity and Born charges with their ground state (6 atoms, 140 k-points, further k-points of its own for the field's response): 30 s on 16 vCPUs (AMD EPYC).", "pydefect, finite-size charge corrections, 72 runs: 1 to 3 s each on 4 vCPUs, summing to 2.9 min.", "Our DFT code, r²SCAN+rVV10 relaxation of a supercell's atoms, to compare its spins, 4 runs (47 atoms, 1 k-point): from 95 s (2 steps) to 6.2 min (spin-polarised, 4 steps) on 4 vCPUs (Intel Xeon), summing to 15 min.", "Our DFT code, HSE06 single point of a supercell, to compare its spins, 4 runs (47 atoms, 1 k-point): from 72 s to 5.3 min (spin-polarised) on 4 vCPUs (Intel Xeon), summing to 13 min.", "Our DFT code, HSE06 single point of the perfect supercell for the step to the valence-band top (48 atoms, 1 k-point): 17 s on 16 vCPUs (Intel Xeon).", "Our DFT code, HSE06 single point with band edges for the step to the valence-band top (6 atoms, 192 k-points): 16 s on 16 vCPUs (Intel Xeon).", "Its runs, timed or not, include those on the perfect crystal, and the semilocal search for the defect's structures."]}}